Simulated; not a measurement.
{"formula": "C8H2CdCl2O4", "space_group": "P2_1/c", "property": "relaxed structure and formation energy", "method": {"name": "r²SCAN+rVV10", "program": "dft", "known_error": "On molecular and organic crystals with hydrogen in our tests, none with a Hubbard U, it put 14 formation energies 0.1 eV per atom below their measured enthalpies, and made volumes 5% too small, on average. Its competing phases and elements may have used any of our builds. Put on one zero, their energies agreed within 0.13 meV per atom in nine of ten, but about one magnetic run in fifty ended in another state."}, "notes": ["The hull is built from a list of measured and predicted phases of these elements, in the same method. Most of those were relaxed by a learned potential and then loosely by DFT, which in a few left the potential's cell as it was.", "An organic compound can lie far above the hull and still keep, since its bonds change only over high barriers.", "The groups are judged by their atoms' distances, and leave out bonds to metals.", "A label such as H1 counts that element's sites, in the structure's order.", "The formation energy is relative to hcp Cd, H₂ molecules, graphite, O₂ molecules and Cl₂ molecules.", "Our list of phases has no other structure of this formula, so none was compared.", "The gap in r²SCAN+rVV10 is typically 20 to 30% too narrow, by our tests."], "structure": {"cell": {"a": 16.416, "b": 6.953, "c": 7.534, "beta": 93.73}, "sites": [["Cd", "4e", 0.0592, 0.1176, 0.2043], ["H", "4e", 0.2204, 0.0383, 0.9387], ["H", "4e", 0.3127, 0.1023, 0.6397], ["C", "4e", 0.1025, 0.6994, 0.391], ["C", "4e", 0.1557, 0.1026, 0.5736], ["C", "4e", 0.185, 0.7441, 0.9697], ["C", "4e", 0.211, 0.5612, 0.0324], ["C", "4e", 0.2405, 0.6036, 0.4804], ["C", "4e", 0.293, 0.5365, 0.0885], ["C", "4e", 0.3214, 0.6301, 0.5395], ["C", "4e", 0.3488, 0.6861, 0.0878], ["O", "4e", 0.0625, 0.698, 0.7771], ["O", "4e", 0.0748, 0.5362, 0.4294], ["O", "4e", 0.0828, 0.1123, 0.5055], ["O", "4e", 0.1823, 0.2246, 0.6866], ["Cl", "4e", 0.3861, 0.0641, 0.0514], ["Cl", "4e", 0.449, 0.6454, 0.1564]], "relaxed_in": "r²SCAN+rVV10", "before_relaxation": {"source": "a measured one from the Crystallography Open Database", "space_group": "P2_1/c", "cell": {"a": 16.863, "b": 7.035, "c": 7.882, "beta": 97.55}, "sites": [["Cd", "4e", 0.0595, 0.1139, 0.2006], ["H", "4e", 0.2209, 0.0006, 0.9535], ["H", "4e", 0.3052, 0.0992, 0.6351], ["C", "4e", 0.0991, 0.7112, 0.4017], ["C", "4e", 0.1512, 0.1093, 0.576], ["C", "4e", 0.182, 0.7315, 0.9787], ["C", "4e", 0.2068, 0.5504, 0.0408], ["C", "4e", 0.2378, 0.6212, 0.4869], ["C", "4e", 0.2881, 0.5203, 0.0953], ["C", "4e", 0.3178, 0.6536, 0.5441], ["C", "4e", 0.3437, 0.6643, 0.0916], ["O", "4e", 0.0585, 0.6929, 0.7853], ["O", "4e", 0.0719, 0.5544, 0.4446], ["O", "4e", 0.0823, 0.1273, 0.4932], ["O", "4e", 0.1751, 0.22, 0.6982], ["Cl", "4e", 0.3838, 0.0355, 0.0541], ["Cl", "4e", 0.4435, 0.6168, 0.1532]]}}, "values": {"formation_energy_eV_per_atom": -0.537, "energy_above_hull_meV_per_atom": 270, "cohesive_energy_eV_per_atom": 5.34, "band_gap_eV": 3.08, "gap_is_direct": false, "least_direct_gap_eV": 3.11, "density_g_per_cm3": 2.67, "volume_Å3_per_atom": 12.62, "magnetic_order": "none", "covalent_groups_of_non_metals_per_formula_unit": {"C8H2Cl2O4": 1}, "dimensions_of_bonding": 2, "is_polar": false, "nearest_neighbours_Å": {"H–C": 1.08, "C–O": 1.26, "C–C": 1.39, "C–Cl": 1.71, "Cd–O": 2.26}, "neighbours": {"Cd": "7 O at 2.26 to 2.45 Å", "H1 and H2": "1 C at 1.08 Å", "C1 and C2": "2 O at 1.26 to 1.27 Å (119 to 121° apart) and 1 C at 1.50 Å", "C3 and C4": "3 C at 1.39 to 1.50 Å", "C5 and C6": "1 H at 1.08 Å and 2 C at 1.39 to 1.40 Å (C–C–C 122°)", "C7 and C8": "2 C at 1.39 to 1.40 Å (119° apart) and 1 Cl at 1.71 to 1.72 Å", "O1, O2 and O3": "1 C at 1.26 to 1.27 Å and 2 Cd at 2.26 to 2.45 Å", "O4": "1 C at 1.26 Å and 1 Cd at 2.31 Å (C–O–Cd 95°)", "Cl1 and Cl2": "1 C at 1.71 to 1.72 Å"}, "shortest_distances_of_other_pairs_Å": {"Cd–C": 2.73, "Cd–Cd": 3.89}, "lowest_mixture_of_other_formulas": [{"formula": "C", "share_of_atoms": 0.382}, {"formula": "CO2", "space_group": "Pa-3", "share_of_atoms": 0.265, "formation_energy_eV_per_atom": -1.384, "structure_is_from": "the Materials Project"}, {"formula": "CdCl2", "space_group": "R-3m", "share_of_atoms": 0.176, "formation_energy_eV_per_atom": -1.429, "structure_is_from": "the Materials Project"}, {"formula": "H2O", "space_group": "R-3", "share_of_atoms": 0.176, "formation_energy_eV_per_atom": -1.067, "structure_is_from": "the Materials Project"}], "energy_above_that_mixture_meV_per_atom": 270}, "measured": ["Measured at an unlisted temperature: a = 16.863 Å, b = 7.035 Å, c = 7.882 Å and β = 97.55° (Neto et al., RSC Adv., 2015; COD 7220534). The relaxed volume is 7.4% smaller. In the measured cell, the relaxed fractional coordinates put every atom but H within 0.23 Å of its measured place, and every H within 0.29 Å. A measured place of H is often rough, above all where it was found with X-rays, which hardly see H and put it too near the atom that it is bonded to."], "notes_on_the_results": {"notes": ["DFT reaches this structure both by itself and after a learned potential has taken the relaxation's first steps. No distortion of lower symmetry was looked for, except any that an order of spins or orbitals brings, so the crystal may be unstable against one.", "Its volume ends 7% smaller than in the measured structure from which it began. The calculation leaves out thermal and zero-point expansion.", "Through its 7 O, Cd shares an edge with 1 Cd, and corners with 4 Cd. That count leaves out C and Cl.", "The strongest bonds, judged by their lengths, form layers, and the shortest contact between those is Cl–Cl at 3.42 Å.", "No moments survive from a start with parallel spins.", "The band gap is indirect, from the zone-boundary point k = (0.5, 0, 0) to the zone-boundary point k = (0.5, 0.5, 0). The least direct gap lies at the zone-boundary point k = (0.5, 0, 0). Here k is in the reciprocal axes of the conventional cell."]}, "run_times": {"relaxation_and_ground_state": ["The learned potential PET-MAD, first guess at the structure, which DFT may not use (68 atoms): 19 s on 4 vCPUs (Intel Xeon).", "r²SCAN+rVV10 single point, 2 runs (68 atoms, 12 k-points, spin-polarised): 18 to 21 s each on 16 vCPUs (AMD EPYC).", "r²SCAN+rVV10 relaxation, 5 runs (68 atoms): from 13 s (12 k-points, 2 steps) to 43 s (12 k-points, 11 steps) on 16 vCPUs (AMD EPYC), summing to 2.0 min.", "r²SCAN+rVV10 single point with band energies, 3 runs (68 atoms, 12 k-points): from 18 s (bands at 8 k-points) to 32 s (bands at 41 k-points) on 16 vCPUs (AMD EPYC), summing to 71 s.", "Together these used 63 vCPU-minutes."]}}